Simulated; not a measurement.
{"formula": "Fe3Cr2Ti(PO4)6", "space_group": "P1", "property": "band gap and magnetic moments under pressure", "method": {"name": "r²SCAN+U (U = 2.5 eV on Fe, 1 eV on Cr and 1.4 eV on Ti), from cells of slightly less and more volume with the shape and atoms relaxed, at 0 K", "program": "dft", "known_error": "In our tests of r²SCAN on nine mostly stiff crystals without moments, the gap's dE/d ln V was on average 1.0 eV from the measured one and its dE/dP 7 meV per GPa, though a soft crystal's error per GPa can be many times that, and those tests say nothing of a magnet's slopes."}, "notes": ["The remaining notes are on the crystal's structure and ground state.", "In our tests on oxides, the gap in r²SCAN with a U missed measured ones by 0.5 eV on average, and was about as often too wide as too narrow.", "r²SCAN+U can choose the wrong magnetic order, or give one to a crystal that really has none.", "With a U, an order of the d orbitals can distort a crystal far more than it really does."], "caution": "The crystal's structure or ground state is in some doubt; see the notes after the results.", "values": {"gap_slope_with_pressure_meV_per_GPa": null, "gap_slope_with_log_volume_eV": null, "least_direct_gap_slope_with_log_volume_eV": null, "log_moment_slope_with_log_volume": null, "hydrostatic_bulk_modulus_GPa": null}, "structure": {"cell": {"a": 8.323, "b": 8.405, "c": 8.508, "alpha": 60.75, "beta": 61.08, "gamma": 61.5}, "sites": [["Fe", "1a", 0, 0, 0], ["Fe", "1a", 0.2135, 0.2085, 0.2046], ["Fe", "1a", 0.5019, 0.5012, 0.5048], ["Cr", "1a", 0.3578, 0.3558, 0.3557], ["Cr", "1a", 0.8569, 0.8568, 0.8577], ["Ti", "1a", 0.7154, 0.7107, 0.7107], ["P", "1a", 0.1114, 0.8003, 0.3899], ["P", "1a", 0.3092, 0.603, 0.905], ["P", "1a", 0.4044, 0.1047, 0.8054], ["P", "1a", 0.6007, 0.9094, 0.3184], ["P", "1a", 0.8127, 0.4006, 0.1041], ["P", "1a", 0.9026, 0.3092, 0.6045], ["O", "1a", 0.0404, 0.8366, 0.2396], ["O", "1a", 0.1021, 0.3116, 0.4471], ["O", "1a", 0.1076, 0.7552, 0.9244], ["O", "1a", 0.1731, 0.9631, 0.35], ["O", "1a", 0.2522, 0.0266, 0.8507], ["O", "1a", 0.278, 0.6036, 0.4004], ["O", "1a", 0.3096, 0.4423, 0.1033], ["O", "1a", 0.3543, 0.53, 0.7524], ["O", "1a", 0.3664, 0.1712, 0.9605], ["O", "1a", 0.4105, 0.2671, 0.6064], ["O", "1a", 0.4355, 0.1057, 0.3163], ["O", "1a", 0.4693, 0.6798, 0.852], ["O", "1a", 0.5304, 0.7507, 0.3643], ["O", "1a", 0.6106, 0.9519, 0.7816], ["O", "1a", 0.6122, 0.4052, 0.2637], ["O", "1a", 0.6718, 0.8616, 0.4772], ["O", "1a", 0.7516, 0.3456, 0.5301], ["O", "1a", 0.7524, 0.935, 0.1217], ["O", "1a", 0.7899, 0.6037, 0.9466], ["O", "1a", 0.8389, 0.4707, 0.6793], ["O", "1a", 0.8667, 0.2477, 0.0277], ["O", "1a", 0.9211, 0.1106, 0.7611], ["O", "1a", 0.9585, 0.771, 0.5906], ["O", "1a", 0.9669, 0.3705, 0.1715]], "relaxed_in": "r²SCAN+U (U = 2.5 eV on Fe, 1 eV on Cr and 1.4 eV on Ti)", "starting_structure": "a calculated one from the Materials Project"}, "ground_state": {"method": "r²SCAN+U", "program": "dft", "energy_above_hull_meV_per_atom": 62, "band_gap_eV": 0.19, "magnetic_order": "ferrimagnetic", "kind_of_order_is_decided_in_this_method": false}, "notes_on_the_results": {"notes": ["Under pressure the cell's shape doesn't follow smoothly, so the numbers that follow may be far off, and don't count as results. With 1% less and more volume (steps of 0.01 in ln V), and the shape and atoms relaxed, in the same magnetic order, the pressure changes by +1.46 and −1.41 GPa, which is a bulk modulus of 144 GPa. Each 1% of volume changes a by 0.35%, b by 0.51% and c by 0.28%, and the angles too. The r²SCAN+U gap changes by +4 meV when squeezed and by 0 meV when stretched, so dE/d ln V is −0.21 eV and dE/dP is 1.4 meV per GPa. The least direct gap changes by +5 meV when squeezed and by −2 meV when stretched, so its dE/d ln V is −0.32 eV and its dE/dP is 2.2 meV per GPa. The integral of the spin density's size, which is 0.61 μB per atom, changes by −0.12% when squeezed and by +0.12% when stretched, so d ln m/d ln V is 0.12. The net moment doesn't change.", "The remaining notes are on the crystal's structure and ground state.", "The crystal's relaxation began in space group R3 with 36 atoms in the primitive cell, and didn't keep that symmetry.", "The magnetic order is undecided, since the lowest states are too close to rank with confidence."]}, "run_times": {"this_property": ["r²SCAN+U relaxation in a fixed cell, 11 runs (36 atoms, 5×5×5 k-mesh, spin-polarised): from 97 s (1 step) to 12 min (8 steps) on 16 vCPUs, summing to 86 min.", "r²SCAN+U single point with band energies, 3 runs (36 atoms, 5×5×5 k-mesh, bands at 230 k-points, spin-polarised): 3.0 to 5.6 min each on 16 vCPUs, summing to 14 min.", "Together these used 27 vCPU-hours."]}}